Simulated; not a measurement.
{"property": "capture of carriers at a defect's level", "host": "α-quartz SiO₂", "formula": "SiO2", "space_group": "P3_221", "defect": "C on a site of Si next to an interstitial Cu", "symbol": "C_Si–Cu_i", "level": "(+1/0)", "method": "Every value is calculated by DFT, and not measured, in our plane-wave PAW DFT code. Each is under its method's name: the screened hybrid HSE06; DD-r²SCAN, which is r²SCAN with a share of 1/ε∞ = 0.417 of unscreened exact exchange; the middle-range hybrid HISS; or plain r²SCAN, whose gap is too narrow. The cell has 144 sites, on r²SCAN's lattice, with one mean-value k-point and smooth cutoffs centred on 510 eV (HSE06 and HISS) and 540 eV (DD-r²SCAN and r²SCAN). Each charge's start came from a search of many sites, shapes and spins in r²SCAN and HSE06, on an earlier build. HSE06 relaxed those starts. To find two states that a downhill path joins, one charge's structure is then given the other charge and relaxed. Each method relaxed both states at those spins, and followed each along the line through the minima, with closed shells kept unpolarised. Lower electronic states were searched for at both minima's structures, and not at the other points. The points take a looser SCF tolerance than the default, which moved a test's energy by under 0.2 meV. Where the carrier leaves its orbital on the defect, the difference of the two curves is extended as a straight line. Levels have Kumagai and Oba's correction (Phys. Rev. B 89, 195205), and count from that method's own band edges. The ions beyond the cell are added, as a second vibration that a point charge displaces, to the relaxation energies, Huang–Rhys factors, light, barriers and cross-sections. Cross-sections follow Alkauskas, Yan and Van de Walle (Phys. Rev. B 90, 075202), on each method's anharmonic curves. All take HSE06's electron–phonon coupling with the bands within 26 meV of the edge, uncorrected for the cell's charge, and a point charge's Sommerfeld factor at HSE06's harmonic mean mass. That analysis is by our own code. There is no spin–orbit coupling, dispersion term, vibrational entropy or narrowing of the gap by vibrations.", "lab_check": {"result": "This kind missed most of the marks that were set before it was compared with measurements. Only its levels passed. The figures are HSE06's, mostly for Si, Ge and GaN, and no gate oxide or silicon nitride was checked.", "levels": "Passed in HSE06 and DD-r²SCAN, and missed in the other two. 55 of 57 were found, and missed by 0.13 eV on average (10% of the gap), and by up to 0.67. DD-r²SCAN's missed by 0.13, HISS's by 0.18 and r²SCAN's by 0.28. Differences within a host missed by 0.14 eV, which is 90% of their mean size, though those over 0.2 eV had the right sign in 93% of pairs. The only three in oxides (Ga₂O₃ and ZnO) were all about 0.4 eV too shallow (34 to 71% of their depth). HSE06's gaps of GaN and AlN are 8% too narrow, and the other hybrids' 5 to 16% too wide. Oxides' gaps may be further off.", "relaxation_energies": "Missed. 20 were too large by 0.17 eV on average (53% of the measured mean), as an offset and not a factor, and the other hybrids' were larger still. In GaN about 0.07 eV of that comes from how the measured ones are defined. Changes within a host were good to 28%, and those over 0.1 eV had the right sign in 96% of pairs. Ten phonon energies were 37% too low, largely as they leave out the ions beyond the cell.", "light": "Missed. All 16 energies were too low, by 0.45 eV on average (17%; DD-r²SCAN's missed by 12% and HISS's by 11%) and by up to 1.3 in ZnO, though changes over 0.2 eV within a host all had the right sign. Ten widths in GaN were within 11% on average, but their order was unreliable.", "cross_sections": "Missed badly. 30 of 44 got a value. The 16 that release under three times their relaxation energy were off by a median factor of 10, and by up to 10⁵. The other 14 were off by a median factor of about 6,000, and by up to 10¹⁰ or more, nearly all too low, as were all 7 at attractive centres.", "barriers": "Missed. The cross-sections' own had a value for only 11, which missed by 0.02 eV on average, or as much as their size. Of the 16 classical barriers on the curves, 8 were under 0.1 eV, and the rest were 0.12 to 2.3 eV. So a high barrier or a small cross-section here doesn't show that the real capture is slow."}, "known_error": "A random sample, of 69 levels of 25 defects, was repeated in HSE06 in a cell about twice as large, at one k-point. In gaps over 2 eV the levels moved by 0.3% of the gap on average, the relaxation energies by 1.5% of their mean and the barriers by 5% of theirs. In narrower gaps those were 1.3%, 7% and 27%, the last mostly in a few cases. Cross-sections typically moved under twofold, but at worst by over 10⁵ (in Ge). By the later, fuller set of those repeats, about one in nine distances between the minima, and one in seven Huang–Rhys factors, moved by 10% or more. Searching 26 crossings in all coordinates changed their barriers by about 20% of their mean, and lowered 5 by over 0.1 eV. In a small cell, VASP's HSE06 repeated 172 sums of the two relaxation energies to 0.3% of their mean in the wider gaps, and to 0.5% in the narrower. In one more it ended in another electronic state, and was 55% higher. A barrier that rests on an extended curve is rough. Searching 61 defects again, with three times the random moves, found a lower state at 7 of their 183 stable charges (4%).", "definitions": "Q is the mass-weighted distance along the straight line from the higher charge's minimum (x = 0) to the lower's (x = 1). A charge's relaxation energy is its energy at the other's structure above its own minimum. Its phonon energy is from the cell's curvature along Q about that minimum, and its Huang–Rhys factor counts the phonons in its relaxation. A barrier on the curves is the least classical energy at which the two states meet, with the carrier at its band's edge. Tunnelling or a crossing off the line can make a real activation energy far lower, and a repulsive centre's field adds to it. Marcus's is (released − λ)²/4λ, for the mean relaxation energy λ, where the two are within twofold. A capture is inverted if it releases more than the final charge's relaxation energy. Light's energies are vertical ones, between the level and that band's edge. They're given where they lie in the gap and both charges keep the carrier on the defect, and don't show that it glows. A width is at half height, for a Gaussian. It takes one vibration along the line for all those in the cell, and so is narrower than they would give wherever soft and stiff ones both take part. A cross-section is for direct capture by many phonons alone, into one final structure, and is the coefficient over √(3kT/m), with the density-of-states mass. It leaves out capture through excited or hydrogen-like states, other vibrations, Auger capture and light, so a real one can be far larger. The carrier is taken to be in its band, though many oxides trap holes by themselves. A host's atom between the sites, with an empty site beside it, has sometimes just swung aside by about 1 Å, with its bonds whole. A small v is a vacancy.", "notes_with_values_in_HSE06_unless_they_name_another_method": ["Some of these results are doubtful; see the notes after them."], "band_gap_eV": {"HSE06": 7.82, "DD-r²SCAN": 10.58, "HISS": 8.97, "r²SCAN": 6.61}, "level_above_valence_band_eV": {"HSE06": 6.51, "DD-r²SCAN": 8.5, "HISS": 7.48, "r²SCAN": 5.47}, "distance_between_the_minima_u½Å": {"HSE06": 4.76, "DD-r²SCAN": 4.86, "HISS": 4.9, "r²SCAN": 6.74}, "longest_move_of_an_atom_Å": {"HSE06": 0.52, "DD-r²SCAN": 0.53, "HISS": 0.53, "r²SCAN": 0.58}, "part_of_each_relaxation_energy_from_ions_beyond_the_cell_eV": 0.33, "states": [{"charge": 1, "net_spin_μB": 0, "structure_in_HSE06": "One C lies on a 4-fold site of Si, with 4 O at 1.35 to 1.43 Å. One Cu lies between the sites, with 4 O at 2.06 to 2.15 Å and 1 C at 2.66 Å. Those two atoms are 2.66 Å apart.", "relaxation_energy_eV": {"HSE06": 2.93, "DD-r²SCAN": 3.24, "HISS": 3.2, "r²SCAN": 2.84}, "phonon_energy_meV": {"HSE06": 37, "DD-r²SCAN": 38, "HISS": 38, "r²SCAN": 26}, "Huang_Rhys_factor": {"HSE06": 73.0, "DD-r²SCAN": 79.0, "HISS": 79.0, "r²SCAN": 98.0}}, {"charge": 0, "net_spin_μB": 1, "structure_in_HSE06": "One C lies on a 4-fold site of Si, with 4 O at 1.36 to 1.42 Å. Those two atoms are 2.73 Å apart.", "relaxation_is_a_rough_one_from_an_extended_curve_in": "HSE06, DD-r²SCAN and r²SCAN", "relaxation_energy_eV": {"HSE06": 1.79, "DD-r²SCAN": 1.61, "HISS": 1.4}, "phonon_energy_meV": {"HSE06": 32, "DD-r²SCAN": 32, "HISS": 32, "r²SCAN": 23}, "Huang_Rhys_factor": {"HSE06": 49.0, "DD-r²SCAN": 42.0, "HISS": 36.0, "r²SCAN": 92.0}}], "electron_capture": {"reaction": "C_Si–Cu_i(+1) + e⁻ → C_Si–Cu_i(0)", "centre": "attractive", "energy_released_eV": {"HSE06": 1.31, "DD-r²SCAN": 2.08, "HISS": 1.49, "r²SCAN": 1.14}, "barrier_rests_on_an_extended_curve_in": "HSE06, DD-r²SCAN, HISS and r²SCAN", "barrier_on_the_curves_eV": {"HSE06": 0.05, "DD-r²SCAN": 0.07, "HISS": 0.0, "r²SCAN": "0.1 to 0.2, by where the extension begins"}, "Marcus's_barrier_eV": {"HSE06": 0.12, "r²SCAN": 0.21}, "emitted_light_eV": {"HISS": 0.09}, "absorbed_light_that_frees_the_carrier_eV": {"HSE06": 4.23, "DD-r²SCAN": 5.32, "HISS": 4.69, "r²SCAN": 3.98}, "doubts_on_the_cross_section": "A value over 8.7e-14 cm² passes what s-wave scattering allows at 300 K, so it only shows that the capture is very fast.", "direct_multiphonon_cross_section_at_300_K_cm²": {"HSE06": 5.1e-12, "DD-r²SCAN": 5.6e-12, "HISS": 2.7e-11}, "its_range_among_the_hybrids_in_decades": 0.7, "in_HSE06": {"coupling_eV_per_u½Å": 0.16, "coupling_taken_at": "C_Si–Cu_i(0)", "Sommerfeld_factor_at_300_K": 25.0, "coefficient_at_300_K_cm³_per_s": 8.4e-05, "cross_section_cm²": {"150 K": 8.2e-12, "450 K": 3.9e-12}, "its_activation_energy_near_300_K_eV": -0.02}}, "hole_capture": {"reaction": "C_Si–Cu_i(0) + h⁺ → C_Si–Cu_i(+1)", "centre": "neutral", "energy_released_eV": {"HSE06": 6.51, "DD-r²SCAN": 8.5, "HISS": 7.48, "r²SCAN": 5.47}, "barrier_on_the_curves_eV": {"HSE06": 2.4, "DD-r²SCAN": "over 2.5", "HISS": "over 2.5", "r²SCAN": 1.47}, "Marcus's_barrier_eV": {"HSE06": 1.83, "r²SCAN": 0.79}, "emitted_light_eV": {"HSE06": 3.59, "DD-r²SCAN": 5.26, "HISS": 4.29, "r²SCAN": 2.62}, "its_width_at_0_K_eV": {"HSE06": 0.75, "DD-r²SCAN": 0.8, "HISS": 0.79, "r²SCAN": 0.65}, "absorbed_light_that_frees_the_carrier_eV": {"HISS": 8.89}, "direct_multiphonon_cross_section_at_300_K_cm²": {"HSE06": "under 1e-24", "DD-r²SCAN": "under 1e-24", "HISS": "under 1e-24"}, "in_HSE06": {"coupling_eV_per_u½Å": 0.0083, "coupling_taken_at": "C_Si–Cu_i(0)", "Sommerfeld_factor_at_300_K": 1.0}}, "agreement_between_methods": {"the_level_lies": {"in the gap's upper half": "HSE06, DD-r²SCAN, HISS and r²SCAN"}, "the_lower_barrier_on_the_curves_is": {"the electron's": "HSE06, DD-r²SCAN and HISS"}, "the_electron's_capture_is": {"not inverted": "HSE06 and r²SCAN", "inverted": "DD-r²SCAN and HISS"}, "the_hole's_capture_is": {"inverted": "HSE06, DD-r²SCAN, HISS and r²SCAN"}, "range_of_λ_among_the_hybrids_as_percent_of_its_mean": 5}, "atoms_in_HSE06": {"orbital_that_takes_the_carrier": "By Löwdin's projections at x = 0.4 and one k-point, which can make like atoms differ, it has 48% on Cu1 (mostly s), 7% on Si1 (mostly p), 7% on O5 (mostly p) and 7% on O6 (mostly p), and 5% on the half of the atoms that is furthest from the defect.", "columns": "atom | place at x = 0, in Å from the defect's middle | move to x = 1, in Å | moments at x = 0 and 1, in μB | Bader charges likewise", "nearest_atoms": ["C1 | 1.33 -0.01 -0.01 | -0.04 -0.01 -0.01 | 0.00 0.00 | 2.31 2.32", "Cu1 | -1.33 0.01 0.01 | -0.11 -0.01 -0.04 | 0.00 0.31 | 0.75 0.32", "O1 | 2.10 0.48 -1.01 | -0.04 0.01 -0.01 | 0.00 0.00 | -1.43 -1.43", "O2 | 2.07 -0.50 1.00 | 0.00 -0.01 -0.03 | 0.00 0.00 | -1.42 -1.43", "O3 | 0.43 -0.98 -0.54 | -0.02 -0.01 0.00 | 0.00 0.01 | -1.39 -1.40", "O4 | 0.43 0.98 0.50 | -0.03 -0.03 0.01 | 0.00 0.01 | -1.38 -1.40", "O5 | -3.01 -0.69 1.05 | -0.34 -0.06 0.39 | 0.00 0.14 | -1.65 -1.66", "O6 | -3.04 0.68 -1.11 | -0.31 0.08 -0.38 | 0.00 0.14 | -1.66 -1.65", "Si1 | -4.06 -0.01 -0.03 | 0.26 0.01 0.00 | 0.00 0.21 | 3.35 3.02"]}, "curves_in_HSE06": {"columns": "x | Q in u½Å | the cell's energy in eV above its own minimum, of C_Si–Cu_i(+1) | of C_Si–Cu_i(0). Brackets mark a point that the curve leaves out, as one charge's electrons are changing their state there or before it, and a dash one that wasn't obtained.", "points": ["-0.73 | -3.46 | 2.630 | (3.661)", "-0.55 | -2.64 | 1.428 | (2.490)", "-0.38 | -1.82 | 0.627 | (1.694)", "-0.21 | -0.99 | 0.173 | (1.212)", "0.00 | 0.00 | 0.000 | (0.924)", "0.20 | 0.95 | 0.135 | (0.771)", "0.40 | 1.91 | 0.498 | 0.583", "0.60 | 2.86 | 1.044 | 0.331", "0.80 | 3.81 | 1.746 | 0.099", "1.00 | 4.76 | 2.594 | 0.000", "1.25 | 5.94 | 3.843 | 0.187", "1.44 | 6.85 | 4.971 | 0.611", "1.65 | 7.88 | 6.427 | 1.402", "1.88 | 8.97 | 8.167 | 2.596"]}, "repeats": {"HSE06_in_72_sites_at_one_k_point": {"note": "An atom ended 0.3 Å from its start.", "level_above_valence_band_eV": 6.56, "distance_u½Å": 4.35, "relaxation_energies_eV": [2.91, 1.32], "barriers_eV": {"hole": 2.36}}, "HSE06_in_288_sites_at_one_k_point": {"note": "A relaxation energy is a rough one, from an extended curve.", "level_above_valence_band_eV": 6.49, "distance_u½Å": 4.75, "relaxation_energies_eV": [2.91, 1.46], "barriers_eV": {"electron": 0.01, "hole": 2.5}, "cross_sections_at_300_K_cm²": {"electron": 2.2e-11, "hole": "under 1e-24"}}}, "host_crystal": {"primitive_cell_Å": ["4.9192 0.0000 0.0000", "-2.4596 4.2602 0.0000", "0.0000 0.0000 5.4160"], "supercell_matrix": [[-2, 1, 0], [-2, -3, 0], [2, 1, 2]], "nearest_image_Å": 13, "means_over_directions_in_r²SCAN": {"optical_permittivity": 2.4, "static_permittivity": 4.5, "mean_longitudinal_optical_phonon_meV": 124}, "masses_of_one_band_and_valley_in_HSE06": {"electron": {"density_of_states": 0.49, "harmonic_mean": 0.49}, "hole": {"density_of_states": 4.2, "harmonic_mean": 3.0}}}, "notes_on_the_results": {"notes_with_values_in_HSE06_unless_they_name_another_method": ["This C_Si–Cu_i(0) lies 1.60 eV above the lowest that was found at that charge, and so is metastable. The level between the two charges' lowest states is at 4.92 eV from the valence band's edge.", "In HISS the relaxation energy of C_Si–Cu_i(0) is from a calculated point that the curves leave out, where the carrier has partly spread. The extended curve passes above it, at 1.54 eV, since the spreading lowers that point and the extension can overshoot, so the electron's barrier is rough.", "In r²SCAN an atom ended over 0.25 Å from its start, so the values are for another structure than HSE06's.", "In r²SCAN the curves leave out one or more points at or between the minima, from where the energy or slope breaks from their trend, so barriers beyond that are less sure.", "A level that involves a strongly relaxed state can depend on the cell. "]}, "run_times": ["HSE06 relaxation and search for lower electronic states in our DFT code, 4 runs (145 atoms): 18 to 33 s each on one H100.", "HSE06 in our DFT code: both charges' relaxations, the points of both curves, and the searches for lower electronic states, 3 runs (73 to 289 atoms): 80 to 401 s each on one H100.", "HSE06 relaxation of the perfect supercell, and band edges in the primitive cell, in our DFT code, 3 runs (72 to 288 atoms): 14 to 18 s each on one H200.", "HSE06 electron–phonon couplings with the band edges in our DFT code, 2 runs (145 to 289 atoms): 115 to 376 s each on one H100.", "DD-r²SCAN in our DFT code: both charges' relaxations, the points of both curves, and the searches for lower electronic states (145 atoms): 249 s on one H100.", "DD-r²SCAN relaxation of the perfect supercell, and band edges in the primitive cell, in our DFT code (144 atoms): 14 s on one H200.", "HISS in our DFT code: both charges' relaxations, the points of both curves, and the searches for lower electronic states (145 atoms): 187 s on one H100.", "HISS relaxation of the perfect supercell, and band edges in the primitive cell, in our DFT code (144 atoms): 24 s on one H200.", "r²SCAN in our DFT code: both charges' relaxations, the points of both curves, and the searches for lower electronic states (145 atoms): 505 s on 32 vCPUs (Intel Xeon 6975P-C).", "r²SCAN relaxation of the perfect supercell, and band edges in the primitive cell, in our DFT code (144 atoms): 10 s on 32 vCPUs (AMD EPYC).", "HSE06 search for the two states' crossing in all coordinates, in our DFT code (145 atoms): 779 s on one H100."]}